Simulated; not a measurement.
{"formula": "YPt2AlSi", "space_group": "P4/nmm", "property": "orbital make-up of the electronic states", "method": {"name": "r²SCAN, with Löwdin's projections of the states", "program": "our DFT code", "known_error": "In our tests on 61 crystals, our DFT code and VASP agreed within 0.05 eV on a centre and 1 point on a share nine times in ten, but another choice of orbitals often changes a share by 10 to 60% of itself, and typically moves a centre by 0.1 eV, or by 0.3 for an early metal's d and 0.7 for a metal's p."}, "notes": ["Our DFT code projects the states on free atoms' orbitals, made orthogonal by Löwdin's method, and our own script averages over energy, so counts and shares are approximate.", "A shell's centre is the mean energy of the middle 80% of its filled states, over all its element's atoms, and its marks are the means around their 10% and 90% points. Its count includes its share of the bonds, so a formally empty shell has one too.", "Energies are from the Fermi level, and states are counted down to −12 eV, or −17 for Y 4d, Al 3p and Si 3p. A shell may have gaps between its marks, so its centre is a mean and needn't be a level. Weight in a distant band can pull a mark far out, and the centre too.", "Densities of states are of both spins, and are converged to about 5%, except beside narrow peaks and in dips. Those at the Fermi level are averaged over about 0.1 eV, so beside a steep edge they take in its tail.", "The rest of the states lies in shells that aren't named, such as most elements' outer s, or in no orbital, as between the atoms. Most metals' empty p shells aren't projected on, so their neighbours' counts and shares take in part of that weight.", "The d shell of Y is wide enough to take in part of the neighbours' states, so its weight in the filled states and at the Fermi level can be too high.", "These states are calculated without spin–orbit coupling, which would split Pt 5d."], "structure": {"origin_choice": 2, "cell": {"a": 4.148, "c": 10.272}, "sites": [["Y", "2c", 0.25, 0.25, 0.2465], ["Pt", "2a", 0.75, 0.25, 0], ["Pt", "2c", 0.25, 0.25, 0.6418], ["Al", "2b", 0.75, 0.25, 0.5], ["Si", "2c", 0.25, 0.25, 0.8698]], "relaxed_in": "r²SCAN", "starting_structure": "a calculated one from the Open Quantum Materials Database"}, "values": {"filled_shells": {"Y 4d": {"electrons_per_atom": 2.0, "centre_eV": -2.77, "lower_mark_eV": -7.3, "upper_mark_eV": -0.2}, "Pt 5d": {"electrons_per_atom": 9.0, "centre_eV": -4.24, "lower_mark_eV": -6.1, "upper_mark_eV": -2.3}, "Al 3p": {"electrons_per_atom": 2.3, "centre_eV": -3.47, "lower_mark_eV": -7.4, "upper_mark_eV": -0.4}, "Si 3p": {"electrons_per_atom": 2.9, "centre_eV": -4.34, "lower_mark_eV": -6.9, "upper_mark_eV": -0.7}}, "states_at_the_fermi_level_per_eV_per_atom": 0.52, "mean_states_per_eV_per_atom_in_ranges_from_the_fermi_level": {"−1.5 to 0 eV": 0.48, "−0.3 to 0 eV": 0.66, "0 to 0.3 eV": 0.46, "0 to 1.5 eV": 0.37}, "shares_at_the_fermi_level_percent": {"Pt 5d": 29, "Y 4d": 29, "Al 3p": 16, "Si 3p": 16, "the rest": 11}, "states_at_the_fermi_level_per_eV_per_atom_of_its_element": {"Y 4d": 0.74, "Pt 5d": 0.37, "Al 3p": 0.42, "Si 3p": 0.4}}, "ground_state": {"method": "r²SCAN", "program": "our DFT code", "energy_above_hull_meV_per_atom": 4, "magnetic_order": "none"}, "notes_on_the_results": {"notes": ["Within 1.5 eV of the Fermi level the density of states, per eV and atom and averaged over about 0.1 eV, is highest (0.70) at −0.25 eV. It stays above half of that from −1.13 to +0.72 eV. Within 1.5 eV of the Fermi level it is lowest (0.27) at +1.10 eV."]}, "run_times": {"this_property": ["Our DFT code, r²SCAN single point with density of states (10 atoms, 324 k-points, 1,792-point k-mesh for the density of states): 17 s on 16 vCPUs (AMD EPYC)."]}}